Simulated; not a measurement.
{"material": "amorphous SiO₂/largely crystalline HfO₂ with an oxide layer of 75% La and 25% Ga", "family": "dipole layers between amorphous silica and largely crystalline hafnia", "design": {"dopant": "La", "codopant": "Ga", "share": 25}, "added_cations_1e14_per_cm2": {"Ga": 1.81, "La": 5.44}, "method": "Learned potentials made this structure. NEP89 quenched the two films, and PET-MAD relaxed them, and then, with every mass set to 25 u, melted the middle of the stack at 5000 K, held it at 3200 K for 4.5 ps, cooled it to 1400 K in 9 ps and then to 100 K, and relaxed it. r²SCAN at 500 eV (PAW, Γ point, dipole correction) then relaxed it for up to 12 steps, towards 0.12 eV/Å. Atoms tagged 0 stayed where the potentials put them, and those tagged 2 moved as one body. The undoped stacks' and crystalline oxides' values were calculated beforehand in the DFT code, with the same PAW files. A threshold shift is the vacuum step of a blank, which is the same stack with a layer of HfO₂, less this stack's.", "check_against_measurements": "This method missed its check: for six elements, differences between mean shifts were 0.32 V off, where 0.25 was allowed and predicting no change gives 0.44. That supports a large change's direction, and not its size. The other quantities are unchecked. No measured shift was compared for Ga.", "limits": "There is no silicon channel, gate metal or fixed charge, and the layer was put at the interface by hand. The potentials have no explicit long-range electrostatics. PET-MAD's energies favour large dipoles more than r²SCAN's do, so it probably exaggerates differences between layers. The slab's free faces can set its gap. The melt's height is fixed by an assumed volume for each oxide, which the added thickness mostly repeats.", "note": "This is one small glass. Its step scatters from glass to glass by 0.6 to 1.2 V, depending on the layer, so only the mean of many is a prediction. A state's shares are as the DFT code divides it among the atoms, and another division would give other shares.", "zero_of_the_shifts": "The blank only adds HfO₂ to HfO₂, which should shift nothing, yet its vacuum step lies 0.26 ± 0.05 V from that of the stack with no layer, for an unknown cause. So the zero of these shifts is unsure by about that much, and those from the blank were mostly more negative than the measured ones.", "threshold_shift_of_all_cells_V": {"mean": -0.557, "standard_error": 0.062, "cells": 128, "mean_from_the_stack_with_no_layer": -0.292}, "r2SCAN": {"vacuum_step_hafnia_less_silica_eV": -0.952, "slab_gap_eV": 4.151, "highest_filled_state_shares": {"Si": 0.0, "O": 0.83, "Hf": 0.01, "Ga": 0.0, "La": 0.16}, "lowest_empty_state_shares": {"Si": 0.03, "O": 0.48, "Hf": 0.12, "Ga": 0.05, "La": 0.31}, "threshold_shift_V": -0.556, "largest_force_left_eV_per_angstrom": 0.273, "dopants": {"Ga": {"effective_coordination_number": 3.84, "oxygen_bond_angstrom": 1.835, "share_of_its_oxygens_on_Si": 0.57, "share_of_its_oxygens_on_Hf": 0.0}, "La": {"effective_coordination_number": 5.08, "oxygen_bond_angstrom": 2.401, "share_of_its_oxygens_on_Si": 0.41, "share_of_its_oxygens_on_Hf": 0.56}}, "Si_O_Si_bridges": 42, "oxygens_on_one_Si": 12, "O_O_bonds": 0}, "structure_from_the_learned_potentials": {"cell_angstrom": [10.5, 10.5, 29.0], "elements": "Si O O O O O O Si O Si O O Si O Si Si O O O O O O O Si O Si Si Si O Si O O Si O Si O O O Si Si O O O O O O Si Si O O O O O O Si Si O O O O O Si Si O O O O Si O Si O Si O Hf Hf O Hf Hf Hf O O Hf Hf O O Hf Hf O Hf O O O O O O O Hf O Hf Hf O O O Hf O O O O O O Hf O O Hf O O O Hf O O O Hf O O O Hf O Hf O O O O O O O Hf Hf O Hf Hf O O O O Ga O O O O O La O O O La O O La La La La O O Ga", "tags": "00010101010100010110011010101001110000010110100111100011001011001011111012222121222122121121212221111221221122111111122222211221112121211221211111111111111111111111", "positions_angstrom": [[4.192, 7.309, 6.214], [10.113, 2.678, 6.89], [5.676, 0.878, 5.092], [3.759, 3.429, 10.034], [7.445, 2.252, 6.597], [8.857, 10.28, 13.617], [2.158, 2.069, 6.368], [5.994, 9.457, 11.27], [2.629, 6.923, 5.986], [1.737, 2.065, 12.458], [1.363, 6.406, 8.314], [0.304, 8.305, 9.758], [7.486, 5.762, 8.548], [6.693, 7.176, 8.435], [5.198, 10.013, 5.911], [8.265, 0.313, 9.747], [8.448, 8.192, 6.347], [7.775, 5.289, 10.033], [9.14, 6.311, 12.124], [10.499, 6.681, 5.947], [5.989, 3.708, 5.224], [2.586, 9.333, 13.901], [2.461, 9.633, 11.236], [3.377, 1.341, 7.164], [9.356, 0.361, 10.961], [1.363, 6.176, 6.687], [9.912, 0.024, 12.438], [5.959, 2.256, 5.974], [0.818, 1.635, 20.019], [1.162, 3.162, 7.05], [6.44, 9.789, 6.932], [8.951, 3.707, 11.749], [0.772, 6.684, 9.76], [0.46, 9.519, 16.198], [8.837, 1.728, 7.195], [5.156, 6.067, 5.854], [8.263, 9.516, 8.75], [6.666, 4.734, 7.594], [5.213, 7.354, 9.052], [2.927, 4.713, 13.606], [4.788, 8.552, 5.308], [4.826, 10.045, 12.252], [4.774, 5.962, 9.887], [4.737, 2.256, 7.074], [6.827, 0.245, 10.58], [1.644, 3.34, 8.606], [6.424, 5.077, 6.0], [9.486, 3.592, 15.608], [0.212, 9.076, 12.298], [3.013, 1.18, 12.933], [3.675, 5.041, 12.211], [8.926, 6.031, 7.865], [8.643, 1.626, 8.802], [3.774, 10.405, 6.58], [3.248, 10.07, 12.634], [9.072, 5.131, 11.018], [4.245, 7.67, 7.812], [7.83, 5.786, 5.5], [5.281, 8.586, 10.102], [1.404, 4.589, 6.364], [1.737, 7.029, 11.097], [1.232, 8.601, 11.084], [8.938, 6.659, 6.354], [8.978, 0.225, 6.582], [0.44, 1.194, 12.958], [2.813, 1.052, 8.661], [10.395, 5.39, 10.11], [2.553, 2.455, 9.571], [1.662, 2.112, 10.868], [4.553, 4.624, 10.862], [6.972, 8.605, 12.213], [8.029, 9.513, 7.14], [9.468, 7.246, 18.186], [9.59, 1.492, 23.481], [4.342, 9.325, 22.38], [0.843, 7.886, 23.905], [6.091, 1.49, 23.482], [2.544, 0.366, 19.658], [9.59, 6.741, 23.48], [1.289, 7.08, 16.653], [2.592, 8.209, 22.088], [7.84, 9.328, 22.384], [2.591, 6.738, 23.477], [4.233, 6.852, 19.658], [0.837, 5.446, 23.847], [0.841, 4.075, 22.379], [9.796, 5.916, 19.787], [7.836, 5.448, 23.854], [0.625, 8.526, 18.039], [0.978, 4.338, 20.236], [7.842, 2.64, 23.908], [6.341, 7.063, 18.157], [6.091, 2.961, 22.092], [9.504, 1.88, 18.191], [7.842, 7.89, 23.908], [4.34, 7.887, 23.906], [7.839, 4.078, 22.382], [4.16, 6.903, 16.77], [9.563, 0.547, 19.813], [2.664, 5.511, 19.825], [2.18, 1.607, 17.952], [2.591, 2.958, 22.087], [4.339, 2.637, 23.906], [4.49, 8.349, 18.386], [7.836, 0.199, 23.856], [9.579, 0.239, 21.897], [4.366, 4.386, 20.249], [8.83, 2.354, 14.752], [0.843, 2.637, 23.905], [2.586, 0.234, 21.895], [7.836, 8.302, 18.792], [4.33, 9.525, 20.194], [7.902, 6.832, 20.158], [6.076, 5.639, 19.78], [2.082, 5.972, 14.244], [0.754, 9.584, 19.996], [4.324, 1.468, 19.568], [0.841, 9.325, 22.38], [9.589, 8.213, 22.092], [6.086, 0.238, 21.896], [0.837, 0.196, 23.849], [4.341, 4.076, 22.379], [2.587, 5.484, 21.895], [6.931, 9.478, 15.432], [7.638, 4.308, 20.256], [6.091, 6.738, 23.481], [6.085, 5.487, 21.894], [6.109, 0.531, 19.747], [6.137, 4.435, 18.105], [1.13, 6.868, 19.485], [4.341, 0.196, 23.852], [0.398, 3.123, 16.346], [6.092, 8.212, 22.093], [7.831, 9.612, 20.315], [9.578, 5.488, 21.895], [7.872, 3.188, 18.578], [0.73, 3.033, 18.463], [9.59, 2.963, 22.092], [2.591, 1.489, 23.479], [2.684, 5.752, 16.281], [4.34, 5.445, 23.85], [9.641, 4.414, 18.568], [7.819, 1.652, 20.094], [6.149, 9.566, 18.303], [8.592, 5.774, 13.745], [2.464, 4.535, 17.948], [7.02, 4.877, 14.049], [2.673, 9.323, 18.148], [6.594, 1.681, 17.89], [4.003, 1.302, 15.895], [4.395, 2.652, 17.538], [3.82, 4.44, 14.992], [1.902, 3.444, 13.287], [9.855, 4.943, 14.778], [0.565, 7.843, 14.542], [9.271, 9.757, 18.194], [8.551, 7.409, 14.628], [1.993, 0.828, 15.581], [7.206, 2.877, 12.793], [8.218, 0.526, 16.246], [6.518, 5.726, 16.145], [5.86, 3.91, 11.428], [8.17, 3.934, 16.587], [7.612, 8.841, 13.894]]}, "structure_after_r2SCAN": {"cell_angstrom": [10.5, 10.5, 29.0], "elements": "Si O O O O O O Si O Si O O Si O Si Si O O O O O O O Si O Si Si Si O Si O O Si O Si O O O Si Si O O O O O O Si Si O O O O O O Si Si O O O O O Si Si O O O O Si O Si O Si O Hf Hf O Hf Hf Hf O O Hf Hf O O Hf Hf O Hf O O O O O O O Hf O Hf Hf O O O Hf O O O O O O Hf O O Hf O O O Hf O O O Hf O O O Hf O Hf O O O O O O O Hf Hf O Hf Hf O O O O Ga O O O O O La O O O La O O La La La La O O Ga", "tags": "00010101010100010110011010101001110000010110100111100011001011001011111012222121222122121121212221111221221122111111122222211221112121211221211111111111111111111111", "positions_angstrom": [[4.192, 7.309, 6.214], [10.113, 2.678, 6.89], [5.676, 0.878, 5.092], [3.683, 3.426, 10.035], [7.445, 2.252, 6.597], [8.88, 9.969, 13.497], [2.158, 2.069, 6.368], [5.991, 9.551, 11.119], [2.629, 6.923, 5.986], [1.651, 1.992, 12.44], [1.363, 6.406, 8.314], [0.367, 8.31, 9.793], [7.486, 5.762, 8.548], [6.693, 7.176, 8.435], [5.198, 10.013, 5.911], [8.341, 0.303, 9.729], [8.448, 8.192, 6.347], [7.765, 5.345, 10.043], [9.0, 6.402, 12.137], [10.499, 6.681, 5.947], [5.989, 3.708, 5.224], [3.044, 9.195, 13.749], [2.573, 9.638, 11.131], [3.377, 1.341, 7.164], [9.449, 0.237, 10.917], [1.363, 6.176, 6.687], [9.969, -0.136, 12.4], [5.959, 2.256, 5.974], [0.518, 1.618, 19.75], [1.162, 3.162, 7.05], [6.44, 9.789, 6.932], [8.877, 3.78, 11.774], [0.809, 6.692, 9.767], [0.054, 9.383, 15.892], [8.837, 1.728, 7.195], [5.156, 6.067, 5.854], [8.263, 9.516, 8.75], [6.666, 4.734, 7.594], [5.213, 7.354, 9.052], [2.774, 4.706, 13.469], [4.788, 8.552, 5.308], [4.912, 10.35, 12.02], [4.751, 5.989, 9.879], [4.737, 2.256, 7.074], [6.912, 0.318, 10.542], [1.644, 3.34, 8.606], [6.424, 5.077, 6.0], [9.198, 3.704, 15.383], [0.399, 8.993, 12.323], [2.932, 1.127, 12.913], [3.656, 5.028, 12.161], [8.926, 6.031, 7.865], [8.643, 1.626, 8.802], [3.774, 10.405, 6.58], [3.387, 10.097, 12.504], [9.038, 5.187, 11.043], [4.245, 7.67, 7.812], [7.83, 5.786, 5.5], [5.254, 8.684, 9.978], [1.404, 4.589, 6.364], [1.873, 6.999, 11.024], [1.384, 8.567, 11.068], [8.938, 6.659, 6.354], [8.978, 0.225, 6.582], [0.381, 1.096, 12.967], [2.813, 1.052, 8.661], [10.393, 5.452, 10.192], [2.509, 2.423, 9.581], [1.593, 2.009, 10.84], [4.518, 4.618, 10.809], [6.813, 8.584, 12.084], [8.029, 9.513, 7.14], [9.137, 7.213, 17.921], [9.274, 1.469, 23.205], [4.026, 9.303, 22.104], [0.527, 7.864, 23.628], [5.775, 1.468, 23.205], [2.235, 0.355, 19.39], [9.274, 6.719, 23.204], [0.885, 6.992, 16.4], [2.276, 8.186, 21.811], [7.524, 9.306, 22.107], [2.276, 6.716, 23.201], [3.922, 6.822, 19.423], [0.522, 5.423, 23.57], [0.525, 4.052, 22.102], [9.462, 5.886, 19.52], [7.52, 5.425, 23.577], [0.282, 8.47, 17.807], [0.673, 4.319, 19.968], [7.526, 2.618, 23.631], [5.995, 7.049, 17.884], [5.775, 2.938, 21.815], [9.22, 1.858, 17.887], [7.526, 7.867, 23.631], [4.024, 7.864, 23.63], [7.524, 4.055, 22.105], [3.766, 6.945, 16.553], [9.27, 0.544, 19.553], [2.352, 5.499, 19.58], [1.889, 1.56, 17.664], [2.275, 2.936, 21.81], [4.023, 2.615, 23.629], [4.178, 8.33, 18.17], [7.52, 0.176, 23.579], [9.263, 0.216, 21.62], [4.049, 4.358, 19.969], [8.684, 2.439, 14.463], [0.528, 2.614, 23.629], [2.271, 0.212, 21.619], [7.502, 8.29, 18.516], [3.921, 9.466, 19.92], [7.57, 6.835, 19.888], [5.758, 5.626, 19.512], [1.805, 5.912, 14.031], [0.476, 9.547, 19.723], [3.998, 1.428, 19.381], [0.526, 9.302, 22.103], [9.274, 8.19, 21.816], [5.77, 0.215, 21.619], [0.522, 0.173, 23.572], [4.025, 4.053, 22.102], [2.272, 5.461, 21.618], [6.766, 9.886, 15.184], [7.329, 4.304, 19.978], [5.775, 6.716, 23.204], [5.769, 5.464, 21.618], [5.838, 0.551, 19.468], [5.825, 4.436, 17.85], [0.814, 6.847, 19.201], [4.026, 0.173, 23.575], [0.101, 3.338, 16.134], [5.776, 8.189, 21.816], [7.519, 9.606, 20.035], [9.263, 5.465, 21.618], [7.558, 3.168, 18.307], [0.451, 3.025, 18.173], [9.275, 2.94, 21.816], [2.275, 1.466, 23.202], [2.349, 5.74, 16.076], [4.025, 5.422, 23.574], [9.338, 4.382, 18.332], [7.581, 1.657, 19.864], [5.808, 9.54, 18.083], [8.033, 5.712, 13.513], [2.172, 4.523, 17.719], [6.616, 4.669, 13.819], [2.361, 9.322, 17.757], [6.219, 1.714, 17.786], [3.969, 1.327, 15.716], [4.08, 2.696, 17.388], [3.638, 4.505, 14.884], [1.795, 3.423, 13.148], [9.452, 5.106, 14.573], [-0.111, 7.44, 14.371], [9.004, 9.72, 17.969], [7.766, 7.256, 14.568], [2.265, 0.164, 15.487], [7.077, 2.68, 12.599], [8.536, 0.478, 15.877], [6.029, 5.658, 15.856], [5.846, 3.873, 11.242], [7.853, 3.94, 16.33], [7.249, 8.886, 13.807]]}, "run_times": ["melt and quench of 2 cells with the learned potential PET-MAD, 64 runs (164 atoms): 2,234 to 7,259 s each on 4 vCPUs (AMD EPYC, Intel Xeon).", "r²SCAN relaxation, 128 runs (164 atoms): 120 to 1,363 s each on 16 vCPUs (AMD EPYC, Intel Xeon).", "HSE06 single point, 4 runs (164 atoms): 431 to 812 s each on 16 vCPUs (AMD EPYC, Intel Xeon)."]}